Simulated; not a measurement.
{"formula": "Hf7SiO16", "space_group": "P1", "property": "elastic stiffness", "method": {"name": "r²SCAN, from the stresses under strains of about 1% with the atoms relaxed, at 0 K", "program": "dft", "known_error": "In our tests of r²SCAN on semiconductors and insulators without moments, the bulk modulus was typically 6% from the measured one (167 crystals), and the shear modulus 4%, mostly too high (57)."}, "notes": ["The constants are the independent ones, in Voigt's notation, with x along a and y in the plane of a and b.", "The first three moduli are a polycrystal's, as Hill's means of Reuss's and Voigt's bounds, and they give the sound speeds and the Debye temperature. The hydrostatic bulk modulus is a single crystal's, in the limit of zero pressure. The minimum conductivity is Cahill's estimate of what vibrations alone would carry in the same solid fully disordered, at high temperature, and isn't the crystal's.", "An elastically stable crystal can still have unstable vibrations.", "The values leave out spin–orbit coupling.", "The remaining notes are on the crystal's structure and ground state.", "The gap in r²SCAN is typically 20 to 30% too narrow, by our tests."], "values": {"bulk_modulus_GPa": 172, "shear_modulus_GPa": 72.7, "young_modulus_GPa": 191, "poisson_ratio": 0.32, "elastically_stable": true, "elastic_constants_GPa": {"C11": 275, "C12": 154, "C13": 117, "C22": 230, "C23": 96.5, "C33": 356, "C44": 66.1, "C55": 79.2, "C66": 89.9, "C14": -7.2, "C15": -12.2, "C16": -0.4, "C24": -22.4, "C25": -0.6, "C26": -14.6, "C34": -10.8, "C35": -5.6, "C36": -34.2, "C45": -23.2, "C46": 14.4, "C56": 11.1}, "density_g_per_cm3": 9.46, "hydrostatic_bulk_modulus_GPa": 167, "bulk_modulus_bounds_GPa": [167, 177], "shear_modulus_bounds_GPa": [65.5, 79.9], "universal_anisotropy_index": 1.2, "bulk_over_shear_modulus": 2.37, "young_moduli_along_x_y_z_GPa": [159, 136, 289], "linear_compressibilities_along_x_y_z_per_TPa": [1.34, 2.93, 1.71], "longitudinal_sound_speed_km_per_s": 5.34, "transverse_sound_speed_km_per_s": 2.77, "mean_sound_speed_km_per_s": 3.1, "debye_temperature_K": 413, "minimum_lattice_thermal_conductivity_W_per_m_K": 1.2}, "structure": {"cell": {"a": 7.308, "b": 7.363, "c": 10.115, "alpha": 84.46, "beta": 84.44, "gamma": 86.27}, "sites": [["Hf", "1a", 0, 0, 0], ["Hf", "1a", 0.001, 0.0224, 0.4892], ["Hf", "1a", 0.1693, 0.2613, 0.2176], ["Hf", "1a", 0.1904, 0.2367, 0.7384], ["Hf", "1a", 0.2032, 0.7298, 0.2293], ["Hf", "1a", 0.228, 0.7095, 0.7061], ["Hf", "1a", 0.4604, 0.0563, 0.499], ["Hf", "1a", 0.4912, 0.4981, 0.9871], ["Hf", "1a", 0.6586, 0.78, 0.2157], ["Hf", "1a", 0.6766, 0.7621, 0.7271], ["Hf", "1a", 0.7004, 0.2385, 0.2254], ["Hf", "1a", 0.7165, 0.2256, 0.7226], ["Hf", "1a", 0.9458, 0.5385, 0.4892], ["Hf", "1a", 0.9725, 0.5509, 0.9833], ["Si", "1a", 0.4914, 0.057, 0.9861], ["Si", "1a", 0.5122, 0.5315, 0.4725], ["O", "1a", 0.0369, 0.7957, 0.3961], ["O", "1a", 0.06, 0.7941, 0.8818], ["O", "1a", 0.1168, 0.48, 0.3279], ["O", "1a", 0.13, 0.9953, 0.1681], ["O", "1a", 0.1518, 0.4655, 0.8297], ["O", "1a", 0.1891, 0.9846, 0.6326], ["O", "1a", 0.2345, 0.5278, 0.0877], ["O", "1a", 0.2478, 0.1097, 0.388], ["O", "1a", 0.2744, 0.0879, 0.9194], ["O", "1a", 0.3, 0.5138, 0.5701], ["O", "1a", 0.4198, 0.6776, 0.3406], ["O", "1a", 0.4312, 0.6714, 0.8288], ["O", "1a", 0.4329, 0.2143, 0.121], ["O", "1a", 0.4512, 0.8421, 0.0863], ["O", "1a", 0.4522, 0.1922, 0.6634], ["O", "1a", 0.4861, 0.7906, 0.5844], ["O", "1a", 0.5375, 0.326, 0.4029], ["O", "1a", 0.5598, 0.2719, 0.898], ["O", "1a", 0.6256, 0.9634, 0.8525], ["O", "1a", 0.6275, 0.9909, 0.3338], ["O", "1a", 0.6497, 0.5068, 0.1398], ["O", "1a", 0.6636, 0.479, 0.6101], ["O", "1a", 0.7225, 0.034, 0.0823], ["O", "1a", 0.7237, 0.6118, 0.3886], ["O", "1a", 0.7485, 0.0155, 0.5985], ["O", "1a", 0.7515, 0.5719, 0.8809], ["O", "1a", 0.9094, 0.2049, 0.3439], ["O", "1a", 0.929, 0.736, 0.1285], ["O", "1a", 0.9363, 0.1663, 0.8379], ["O", "1a", 0.9498, 0.7017, 0.6426], ["O", "1a", 0.9559, 0.2952, 0.0901], ["O", "1a", 0.9846, 0.2883, 0.5984]], "relaxed_in": "r²SCAN", "starting_structure": "a calculated one from the Open Quantum Materials Database"}, "ground_state": {"method": "r²SCAN", "program": "dft", "energy_above_hull_meV_per_atom": 96, "magnetic_order": "none"}, "run_times": {"this_property": ["r²SCAN relaxation in a fixed cell for the elastic constants, 12 runs (48 atoms, 36 k-points): from 1.8 min (5 steps) to 6.4 min (6 steps) on 16 vCPUs, summing to 34 min.", "r²SCAN relaxation in a fixed cell for the elastic constants (48 atoms, 36 k-points, 6 steps): 7 s on one H100 GPU.", "Together these used 9.0 vCPU-hours and 7 s of an H100."]}}